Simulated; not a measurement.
{"property": "how strain changes a point defect's energies", "host": "fluorite-type NiSi2", "formula": "NiSi2", "defect": "Ga on a site of Ni", "symbol": "Ga_Ni", "method": "Plane-wave PAW DFT, in a supercell of 96 sites with 6×6×6 k-points, Methfessel–Paxton smearing of 0.2 eV and the defect's own symmetry, at 0 K and without vibrations, dispersion or spin–orbit coupling. It started on that site and was rattled and relaxed, and no other site was searched. PBEsol relaxed the atoms to 0.005 eV/Å without strain, and to 0.01 at each strain of the series. r²SCAN and RPBE each moved the atoms again, without strain. Each method has its own lattice and elastic constants, and its cutoff's middle is 390 eV in PBEsol, 570 eV in r²SCAN and 390 eV in RPBE. Each relaxed cell was searched for lower electronic states of that symmetry. A strained one starts from the unstrained structure and magnetic order, so another form may come lower under strain. Dipoles come from the stress less the perfect supercell's, averaged over the defect's own symmetry.", "known_error": "On about 4×4×4 k-points the main method (PBEsol, or RPBE in Fe, Co and Ni) missed 63 measured volumes of solutes and vacancies in elemental metals by just over 25% of their mean size on average, with every clear sign right, which narrowly fails a mark that was set beforehand. It was worst in iron and for both vacancies that were checked, whose contractions came out about twice the measured ones. No compound was checked. The series' departures from straight lines depend on the k-mesh, and are unsure.", "definitions": "Strain and stress are positive in tension. The conventional cell's a lies along x and its b in the plane of x and y, and tensors are listed as xx, yy, zz, yz, xz and xy. The elastic dipole is minus the formation energy's slope in the strain, with the atoms' chemical potentials fixed. The relaxation volume is that energy's slope in the pressure, where 1 Å³ is 6.24 meV/GPa. It's the crystal's change of volume at a fixed number of sites. An atom's listed neighbours are only its nearest, and may leave out bonds that are over about a tenth longer. Under biaxial strain the crystal is a film on the named plane with a free face, and under uniaxial stress a bar along the named direction with free sides, both by linear elasticity.", "notes": [], "host_crystal": {"space_group": "Fm-3m", "a_b_c_Å": {"PBEsol": [5.39, 5.39, 5.39], "r²SCAN": [5.386, 5.386, 5.386], "RPBE": [5.479, 5.479, 5.479]}, "volume_per_atom_Å3": {"PBEsol": 13.05, "r²SCAN": 13.02, "RPBE": 13.7}, "bulk_modulus_GPa": {"PBEsol": 160, "r²SCAN": 162, "RPBE": 138}, "elastic_constants_in_PBEsol_GPa": {"C11": 198, "C12": 141, "C44": 81}}, "structure_in_PBEsol": {"point_group_within_0.04_Å": "m-3m", "in_words": "One Ga has 8 Si at 2.48 Å, and lies on a site of Ni, which in the perfect crystal has 8 neighbours at a mean 2.33 Å.", "nearest_atoms_Å": ["Ga 0.00 0.00 0.00", "Si 1.43 1.43 1.43", "Si -1.43 1.43 -1.43", "Si -1.43 -1.43 1.43", "Si -1.43 -1.43 -1.43", "Si 1.43 1.43 -1.43", "Si 1.43 -1.43 1.43", "Si 1.43 -1.43 -1.43", "Si -1.43 1.43 1.43"]}, "Bader_charges_and_volumes_in_PBEsol": "Ga -0.01 e and 13.5 Å³; the perfect host's Ni -0.98 e and 13.4 Å³; the perfect host's Si +0.49 e and 12.9 Å³", "elastic_dipole_eV": {"PBEsol": [13.9, 13.9, 13.9, 0.0, 0.0, 0.0], "r²SCAN": [14.9, 14.9, 14.9, 0.0, 0.0, 0.0], "RPBE": [13.1, 13.1, 13.1, 0.0, 0.0, 0.0]}, "relaxation_volume_Å3": {"PBEsol": 13.9, "r²SCAN": 14.7, "RPBE": 15.2}, "slopes_of_the_formation_energy": {"meV_per_%_of_biaxial_strain": {"(0 0 1)": {"PBEsol": -80, "r²SCAN": -91, "RPBE": -76}}, "meV_per_%_of_strain_under_uniaxial_stress": {"[1 0 0]": {"PBEsol": -23, "r²SCAN": -27, "RPBE": -22}}}, "agreement_of_the_methods": "Each of the defect's volumes and slopes has 3 methods. Of the 3 that aren't close to zero, they agree on every sign, and their range is a median 17% of the largest size.", "series_in_PBEsol": {"hydrostatic_pressure": {"volume_change_%": [-1.5, 0.0, 1.5], "pressure_GPa": [2.49, 0.0, -2.32], "defect": {"change_in_formation_energy_meV": [210, 0, -206], "mean_distance_from_Ga_to_its_8_nearest_Si_Å": [2.466, 2.482, 2.497]}}, "biaxial_strain_on_(0 0 1)": {"strain_%": [-2.0, -1.0, 0.0, 1.0, 2.0], "stress_GPa": [-3.0, -1.44, 0.0, 1.37, 2.76], "volume_change_per_unit_strain": 0.57, "defect": {"change_in_formation_energy_meV": [194, 99, 0, -44, -52], "mean_distance_from_Ga_to_its_8_nearest_Si_Å": [2.472, 2.476, 2.482, 2.488, 2.495]}}, "uniaxial_stress_along_[1 0 0]": {"strain_%": [-1.0, 0.0, 1.0], "stress_GPa": [-0.8, 0.0, 0.81], "volume_change_per_unit_strain": 0.17, "defect": {"change_in_formation_energy_meV": [36, 0, -15], "mean_distance_from_Ga_to_its_8_nearest_Si_Å": [2.48, 2.482, 2.484]}}}, "run_times": ["PBEsol relaxation, in the DFT code (96 atoms): 21 s on 16 vCPUs (AMD EPYC).", "PBEsol relaxation and search for lower states of the perfect supercell, in the DFT code (96 atoms): 55 s on 16 vCPUs (AMD EPYC).", "PBEsol relaxation and search for lower states, in the DFT code (96 atoms): 104 s on 16 vCPUs (Intel Xeon).", "PBEsol relaxations and searches for lower states under strain of the perfect supercell, in the DFT code, 3 runs (96 atoms): 97 to 246 s each on 16 vCPUs (AMD EPYC).", "PBEsol relaxations and searches for lower states under strain, in the DFT code, 3 runs (96 atoms): 171 to 499 s each on 16 vCPUs (AMD EPYC).", "r²SCAN relaxation and search for lower states of the perfect supercell, in the DFT code (96 atoms): 91 s on 16 vCPUs (AMD EPYC).", "r²SCAN relaxation and search for lower states, in the DFT code (96 atoms): 186 s on 16 vCPUs (Intel Xeon).", "RPBE relaxation and search for lower states of the perfect supercell, in the DFT code (96 atoms): 55 s on 16 vCPUs (AMD EPYC).", "RPBE relaxation and search for lower states, in the DFT code (96 atoms): 93 s on 16 vCPUs (AMD EPYC)."]}